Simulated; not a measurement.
{"formula": "KNaS2O7", "space_group": "P-1", "property": "electronic permittivity and Born charges", "method": {"name": "HSE06 perturbation theory, with the ions held, on the structure from r²SCAN", "program": "dft", "known_error": "In our tests of HSE06 on 19 crystals without moments, the electronic permittivity was typically 2% from the measured one, and at worst 35% too low."}, "notes": ["The indices and the reflectance, at normal incidence, hold well below the gap and above the vibrations, and the polarisability is by Clausius and Mossotti's relation. A single permittivity is a mean over directions, and the single index and the reflectance follow from the mean electronic permittivity. The principal indices are listed lowest first, and the birefringence is their spread.", "Tensors have x along a and y in the plane of a and b, and a Born tensor is that of the atom at its site's listed position, with a row for each direction of the field. An element's sites are numbered in the structure's order.", "The structure's stability wasn't tested in HSE06.", "The remaining notes are on the crystal's structure and ground state.", "The gap in r²SCAN is typically 20 to 30% too narrow, by our tests."], "structure": {"cell": {"a": 5.887, "b": 7.161, "c": 7.41, "alpha": 100.98, "beta": 90.63, "gamma": 95.45}, "sites": [["K", "2i", 0.2179, 0.2778, 0.4333], ["Na", "2i", 0.1952, 0.1516, 0.9003], ["S", "2i", 0.2808, 0.671, 0.9039], ["S", "2i", 0.2982, 0.7787, 0.3067], ["O", "2i", 0.1087, 0.8953, 0.3085], ["O", "2i", 0.1073, 0.8019, 0.8943], ["O", "2i", 0.2266, 0.4815, 0.7964], ["O", "2i", 0.2804, 0.6544, 0.4394], ["O", "2i", 0.2682, 0.6217, 0.1126], ["O", "2i", 0.4804, 0.1154, 0.6952], ["O", "2i", 0.4898, 0.2436, 0.1134]], "relaxed_in": "r²SCAN", "starting_structure": "a calculated one from the Materials Project"}, "values": {"electronic_permittivity": 2.21, "refractive_index": 1.49, "principal_refractive_indices": [1.469, 1.475, 1.514], "birefringence": 0.045, "reflectance_below_the_gap": 0.038, "electronic_polarisability_Å3_per_formula_unit": 10.5, "electronic_permittivity_tensor": [[2.17, -0.01, 0], [-0.01, 2.16, 0.01], [0, 0.01, 2.29]], "born_charges_e": [{"site": "K", "mean": 1.27, "tensor": [[1.21, -0.03, -0.02], [0, 1.26, 0.05], [-0.01, -0.03, 1.32]]}, {"site": "Na", "mean": 1.13, "tensor": [[1.3, -0.02, 0.01], [0, 1.19, -0.04], [0, 0.02, 0.91]]}, {"site": "S1", "mean": 3.29, "tensor": [[3.21, -0.05, 0], [-0.07, 3.02, 0.24], [-0.05, -0.37, 3.63]]}, {"site": "S2", "mean": 3.34, "tensor": [[3.24, -0.02, 0.01], [-0.06, 3.0, -0.2], [0.06, 0.48, 3.77]]}, {"site": "O1", "mean": -1.28, "tensor": [[-1.6, 0.43, 0], [0.45, -1.26, -0.01], [0.12, -0.18, -0.98]]}, {"site": "O2", "mean": -1.27, "tensor": [[-1.53, 0.51, -0.04], [0.49, -1.32, 0.01], [-0.17, 0.19, -0.95]]}, {"site": "O3", "mean": -1.22, "tensor": [[-0.87, -0.07, -0.06], [-0.09, -1.49, -0.46], [-0.07, -0.52, -1.31]]}, {"site": "O4", "mean": -1.26, "tensor": [[-0.91, 0, 0], [-0.02, -1.4, 0.49], [0.01, 0.58, -1.48]]}, {"site": "O5", "mean": -1.56, "tensor": [[-0.79, 0.01, 0.01], [-0.01, -0.93, -0.12], [0, -0.17, -2.96]]}, {"site": "O6", "mean": -1.22, "tensor": [[-1.58, -0.38, 0], [-0.36, -1.08, 0.02], [-0.14, -0.15, -0.99]]}, {"site": "O7", "mean": -1.21, "tensor": [[-1.67, -0.39, 0.07], [-0.32, -1.0, 0.01], [0.25, 0.15, -0.96]]}]}, "ground_state": {"method": "r²SCAN", "program": "dft", "energy_above_hull_meV_per_atom": 0, "magnetic_order": "none"}, "run_times": {"this_property": ["HSE06 single point (22 atoms, 8 k-points): 13 s on 16 vCPUs (AMD EPYC).", "HSE06 DFPT permittivity and Born charges with their ground state (22 atoms, 8 k-points, further k-points of its own for the field's response): 70 s on 16 vCPUs (AMD EPYC).", "Together these used 22 vCPU-minutes."]}}